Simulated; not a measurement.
{"formula": "Fe2SeS3", "space_group": "Pm", "property": "phonon spectrum", "method": {"name": "harmonic phonons by finite displacements in r²SCAN", "program": "The DFT code for the forces and phonopy 4.13 for the interpolation, with our own scripts for the force constants and sums", "known_error": "In our tests of r²SCAN on insulators without moments, the highest optical frequency at Γ, without any longitudinal shift, was typically 1.3% from the measured one (91 crystals) and the entropy at 298 K 1.2% (62), with nine in ten within about 6 and 4%, but one soft polar mode was 30% too low."}, "notes": ["The force constants are from frozen waves at 8 distinct wavevectors, on a superlattice that is at least 6 Å across.", "The LO–TO splitting is from Born charges and ε∞ found by perturbation theory with r²SCAN.", "The optical frequencies at Γ are without the shift of the longitudinal modes.", "On a superlattice under 10 Å across the displacements may be off by 5% or more, since it has few of the long waves on which they rest.", "The sums over the modes are given whether or not the crystal survives to each temperature, and leave out anharmonicity and thermal expansion.", "An instability between the calculated wavevectors could be missed, as could a weak one to a uniform strain.", "The Debye temperature is that of a Debye spectrum with the same mean frequency, and can lie far from the usual one, which rests on the sound waves.", "The dispersion's lines are in the reciprocal axes of the conventional cell, and run from Γ up to the wave that doubles the primitive cell. A point with * is interpolated, which is least sure for the lowest branches, and can make a real mode imaginary. At ζ = 0 the longitudinal modes have their shift for that direction. On a superlattice under 10 Å across, a low mode with * can be off by half or more, as one was in our test of HfVGe.", "Wavevectors q are in the reciprocal axes of the conventional cell."], "values": {"has_imaginary_modes": false, "highest_frequency_cm-1": 447, "optical_frequencies_at_gamma_cm-1": [186, 222, 261, 263, 280, 294, 307, 314, 342, 344, 367, 386, 388, 394, 428], "highest_longitudinal_frequency_at_gamma_cm-1": 447, "frequencies_at_zone_boundary_cm-1": {"q = (0, 0, 1/2)": [112, 120, 130, 155, 204, 233, 269, 284, 298, 318, 328, 341, 345, 370, 375, 388, 415, 441], "q = (1/2, 0, 0)": [135, 139, 162, 182, 206, 237, 255, 259, 275, 302, 324, 342, 366, 375, 375, 397, 416, 424], "q = (1/2, 0, 1/2)": [143, 169, 178, 184, 221, 241, 246, 256, 260, 283, 306, 365, 372, 378, 386, 396, 408, 424], "q = (1/2, 1/2, 0)": [169, 181, 196, 221, 261, 268, 285, 288, 295, 306, 326, 350, 352, 361, 364, 381, 383, 394], "q = (0, 1/2, 0)": [171, 198, 211, 237, 239, 265, 277, 294, 303, 309, 319, 336, 349, 352, 367, 377, 398, 402], "q = (0, 1/2, 1/2)": [174, 210, 213, 247, 260, 262, 270, 278, 303, 322, 323, 335, 347, 373, 373, 383, 385, 390], "q = (1/2, 1/2, 1/2)": [181, 190, 206, 246, 247, 271, 277, 288, 301, 302, 316, 319, 349, 366, 372, 382, 390, 411]}, "dispersion_cm-1": {"(ζ, 0, 0)": {"ζ = 0": [0, 0, 0, 186, 224, 261, 263, 282, 295, 307, 314, 344, 356, 367, 386, 394, 407, 432], "ζ = 1/8*": [44, 45, 66, 184, 225, 251, 260, 280, 296, 311, 312, 346, 354, 372, 385, 393, 406, 431], "ζ = 1/4*": [85, 87, 128, 179, 218, 237, 259, 275, 289, 308, 319, 351, 353, 377, 383, 397, 404, 429], "ζ = 3/8*": [118, 122, 170, 177, 200, 235, 257, 268, 280, 304, 323, 345, 361, 376, 379, 399, 409, 427], "ζ = 1/2": [135, 139, 162, 182, 206, 237, 255, 259, 275, 302, 324, 342, 366, 375, 375, 397, 416, 424]}, "(0, ζ, 0)": {"ζ = 0": [0, 0, 0, 187, 222, 261, 263, 280, 294, 307, 314, 342, 345, 367, 388, 394, 411, 428], "ζ = 1/8*": [52, 63, 85, 201, 226, 262, 266, 282, 292, 305, 320, 341, 345, 363, 385, 392, 411, 424], "ζ = 1/4*": [102, 122, 160, 230, 233, 263, 271, 286, 292, 307, 326, 340, 343, 353, 379, 386, 408, 414], "ζ = 3/8*": [148, 169, 210, 237, 244, 263, 269, 290, 301, 315, 320, 335, 347, 350, 370, 381, 401, 405], "ζ = 1/2": [171, 198, 211, 237, 239, 265, 277, 294, 303, 309, 319, 336, 349, 352, 367, 377, 398, 402]}, "(0, 0, ζ)": {"ζ = 0": [0, 0, 0, 186, 223, 261, 266, 282, 294, 310, 314, 342, 344, 371, 386, 388, 416, 446], "ζ = 1/8*": [31, 38, 62, 181, 214, 262, 268, 280, 294, 315, 316, 341, 344, 372, 384, 387, 416, 446], "ζ = 1/4*": [62, 73, 120, 167, 196, 262, 265, 282, 296, 321, 322, 338, 343, 373, 379, 386, 416, 444], "ζ = 3/8*": [91, 104, 147, 159, 185, 248, 268, 284, 298, 320, 326, 340, 344, 373, 374, 387, 415, 442], "ζ = 1/2": [112, 120, 130, 155, 204, 233, 269, 284, 298, 318, 328, 341, 345, 370, 375, 388, 415, 441]}}, "density_of_states": {"bin_width_cm-1": 25, "percent_of_modes": [0, 0, 0, 1, 1, 3, 5, 6, 6, 7, 11, 10, 9, 9, 10, 14, 6, 1]}, "mean_frequency_cm-1": 293, "mean_frequency_by_element_cm-1": {"Fe": 280, "Se": 220, "S": 326}, "debye_temperature_of_the_mean_frequency_K": 562, "widest_gap_cm-1": 0, "zero_point_energy_meV_per_atom": 54.5, "vibrational_free_energy_meV_per_atom": {"50 K": 54, "100 K": 54, "200 K": 46, "298 K": 30, "600 K": -59, "1000 K": -234}, "vibrational_entropy_J_per_K_mol_atoms": {"50 K": 0.4, "100 K": 3.2, "200 K": 12.0, "298 K": 19.7, "600 K": 35.6, "1000 K": 48.0}, "isochoric_heat_capacity_J_per_K_mol_atoms": {"50 K": 1.4, "100 K": 7.7, "200 K": 17.3, "298 K": 21.0, "600 K": 23.9, "1000 K": 24.5}, "isochoric_specific_heat_at_298_K_J_per_g_K": 0.439, "mean_on_site_force_constant_N_per_m": {"Fe": 278, "Se": 247, "S": 211}, "rms_displacement_along_one_axis_at_298_K_Å": {"Fe": 0.052, "Se": 0.054, "S": 0.058}, "rms_displacement_along_one_axis_at_0_K_Å": {"Fe": 0.035, "Se": 0.033, "S": 0.042}, "rms_displacement_by_axis_at_298_K_Å": {"Fe": {"a": 0.052, "b": 0.054, "c": 0.051}, "Se": {"a": 0.054, "b": 0.055, "c": 0.053}, "S": {"a": 0.059, "b": 0.059, "c": 0.056}}}, "structure": {"cell": {"a": 4.528, "b": 3.431, "c": 5.496, "beta": 90.92}, "sites": [["Fe", "1a", 0, 0, 0], ["Fe", "1b", 0.4854, 0.5, 0.5123], ["Se", "1a", 0.7895, 0, 0.382], ["S", "1a", 0.2037, 0, 0.6358], ["S", "1b", 0.2919, 0.5, 0.1292], ["S", "1b", 0.7, 0.5, 0.8816]], "relaxed_in": "r²SCAN", "starting_structure": "a calculated one from the Open Quantum Materials Database"}, "ground_state": {"method": "r²SCAN", "program": "dft", "energy_above_hull_meV_per_atom": 31, "magnetic_order": "none"}, "notes_on_the_results": {"notes": ["The zone's boundary is listed only where a wave doubles the cell. The softest mode there has 53% of its kinetic energy on Se, 34% on Fe and 14% on S, and moves the atoms mostly along b.", "The spectrum has no gap wider than 6 cm⁻¹.", "The remaining notes are on the crystal's structure and ground state.", "At its size, the gap in r²SCAN is typically 20 to 40% too narrow, by our tests, and can be under half the real one."]}, "run_times": {"this_property": ["r²SCAN single point, 97 runs: from 16 s (6 atoms, 288 k-points) to 64 s (12 atoms, 144 k-points) on 4 vCPUs (AMD EPYC), summing to 51 min.", "r²SCAN DFPT permittivity and Born charges with their ground state (6 atoms, 240 k-points, further k-points of its own for the field's response): 16 s on 16 vCPUs (AMD EPYC).", "phonopy, phonon spectrum and thermal properties from given force constants (6 atoms): 2 s on 4 vCPUs (AMD EPYC).", "phonopy, phonon density of states from given force constants (6 atoms): 2 s on 4 vCPUs (AMD EPYC).", "phonopy, phonon dispersion from given force constants (6 atoms): 2 s on 4 vCPUs (AMD EPYC).", "Together these used 3.5 vCPU-hours."]}}